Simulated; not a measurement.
{"formula": "Au", "space_group": "Fm-3m", "property": "the elastic constants, and the bulk, shear and Young's moduli", "method": {"name": "small strains, starting from the crystal as relaxed in RPBE", "program": "our DFT code", "run_in": "RPBE", "as_run": ["Our DFT code strained the relaxed crystal, in RPBE."], "in_general": "The cell is strained slightly along each independent direction, its atoms are relaxed, and the elastic constants are read from the stresses, in the ground state's own method and magnetic order. The moduli are Hill's means for a dense polycrystal at 0 K. They say how a perfect crystal gives at first, and nothing of when it yields or breaks. Our DFT code, VASP or ABINIT gives the forces and stresses, and our own scripts fit the constants to them. Outside our DFT code they also relax the atoms, and they correct VASP's stress for its cutoff."}, "notes": ["Our DFT code strained the relaxed crystal, in RPBE."], "values": {"bulk_modulus_in_GPa": 121, "shear_modulus_in_GPa": 16, "Young's_modulus_in_GPa": 46}, "structure": {"cell": {"a": 4.199}, "sites": [["Au", "4a", 0, 0, 0]], "relaxed_in": "RPBE", "starting_structure": "a measured one from the Crystallography Open Database"}, "notes_on_the_results": {"notes": ["Elastic constants in GPa (atoms relaxed under strains of about 2%): C₁₁ = 134, C₁₂ = 114, C₄₄ = 22.2.", "A polycrystal, by Hill's mean: bulk modulus 121 GPa, shear modulus 16.0 GPa, Young's modulus 46.0 GPa, Poisson's ratio 0.44."]}, "run_times": {"this_calculation": ["Our DFT code, RPBE relaxation in a fixed cell for the elastic constants, 2 runs (1 atom, 27×27×27 k-mesh, 1 step): 7 to 25 s each on 4 vCPUs (Intel Xeon)."]}}